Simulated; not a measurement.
{"subject": "A step of wet etching: the Si–Si bond of SiF₃–SiH₂SiH₃, attacked in water by peracetic acid, as an oxidant, with 3 further water molecules", "context": "The cluster is a free molecule that stands for one site of silicon, with no lattice to hold it. The etchant is met in mixtures of HF, H₂O₂ and acetic acid. Clusters and etchants are crossed systematically, so this needn't be a workable etch, and one step's rate isn't a film's etch rate.", "cluster_smiles": "F[Si:1](F)(F)[SiH2:2][SiH3]", "etchant_smiles": "[OH:3][O:4]C(C)=O", "numbered_atoms": "1 is the centre, 2 leaves it, and 3 or an atom like it attacks, and parts from 4. Protons on N, O, S and halogens are free to move, so the names are of the starting forms.", "total_charge": 0, "method": {"search": "A learned potential (OrbMol-v2), with a correction for the solvent that we fitted to DFT, searched at random for the complexes, intermediates and saddles, with protons passing directly or by way of the other molecules. It kept only paths on which the named etchant breaks the named bond, though a water may bind the centre too, and which leave the cluster's other bonds whole. So an attack by another of the molecules, on another bond or on a capping group may be faster. Most of that search ran on a quicker network that we taught to copy the potential, which then refined the lowest. All structures are closed shells, so no path by way of radicals, or of the solid's own electrons and holes, was searched.", "structures_and_vibrations": "B3LYP-D4 in PySCF, in a C-PCM continuum of water with SMD's radii (but at least 2 Å for metals), then converged the lowest candidates, followed each saddle downhill to both its ends by relaxations in short steps, and gave the vibrations, by differences of its forces. Its basis is def2-SVP on H to F, and def2-TZVP on heavier atoms without the main groups' f functions, with diffuse functions on N, chalcogens and halogens. Every structure, vibration and energy here is from DFT or beyond. ", "energies": "Final energies are single points by PySCF, in the def2-TZVPD basis with density fitting, in SMD's continuum of water at 25 °C, with SMD18's radii for Br and I and at least 2 Å for each metal. Elements past Kr have def2's scalar-relativistic core potentials, and there is no other relativity, no spin–orbit coupling and no counterpoise correction. The second continuum is C-PCM, with 1.2 times the van der Waals radii (1.32 Å for H, and at least 2.4 Å for metals) and no surface tensions. The values in a vacuum are on the same structures. There most ions with two or more negative charges don't bind their last electrons, which only the basis holds in. CCSD(T) is a composite estimate of its basis limit in a vacuum, with ωB97M-V's solvation energy added: Hartree–Fock in quadruple zeta, MP2's correlation extrapolated from triple and quadruple zeta (both by PySCF), and Psi4's DLPNO-CCSD(T) less its local MP2 in triple zeta, with its normal cut-offs, but for a tight one on pairs and looser ones on triples. The bases are jun-cc-pV(n+d)Z for H, B to F and Al to Cl, cc-pwCVnZ for the d block, and aug-cc-pwCVnZ less its highest diffuse shell for the heavier p block, with core potentials from Cu on. The d block's outer cores and the heavier p block's d shells are correlated, and other cores are frozen. On 14 small reactions of ours, the local approximation was 0.014 eV (0.6% of their mean size) from canonical CCSD(T) on average, and at most 0.04 eV (3%), and bound every complex a little too weakly.", "charges_and_bond_orders": "Charges, Wiberg's bond orders (both in intrinsic atomic orbitals) and frontier levels are ωB97M-V's in SMD. Atoms are numbered by their lines in that point's own structure, and angles are in degrees.", "free_energies": "A free energy adds to each method's energy the zero-point and thermal terms of a rigid rotor and harmonic oscillator, with Grimme's free-rotor entropy for soft modes, at 1 mol/L. Each state is the lowest arrangement that was found for it, with no symmetry number or entropy of conformers, so values are for one bond. Changes of conformer and of hydrogen bonds, the moves of protons away from an intermediate's centre or within the reactants' and products' complexes, and a metal's uptake of water are all taken to be fast.", "barriers_and_rates": "The barrier is the largest rise in free energy along the path, from the separate reactants, their complex, or any intermediate that is reached before that rise's top. B3LYP-D4, with estimated thermal terms, judges which minima off the path are so reached. But where such a minimum seemed deep enough to raise the barrier, and its way in lay within about 30 kJ/mol of that top, ωB97M-V at 25 °C settles it for all methods. Every method's barrier is along the path that is lowest by ωB97M-V, which needn't be its own lowest. Rates are Eyring's, with no tunnelling or recrossing. The continuum is that of pure water at 25 °C at every temperature, which is a rough stand-in for a hot or concentrated bath, and its own entropy is counted in the energy. Bringing molecules together costs a gas's entropy here, so a barrier from the separate reactants probably grows too fast with temperature, by roughly 15 kJ/mol in 100 K, and these rates give no reliable activation energy."}, "known_errors": "These calculations missed their check against measurements, in every method. On 31 measured rates of molecules in water, ωB97M-V's barriers are 13 kJ/mol (17%) off on average, which is over a hundredfold in rate. It orders 49 of 53 clearly different pairs of molecules' rates rightly, but its differences are about as far off as the measured ones are large. Against 19 etch rates of Si, Ge and their compounds, each taken as one site's barrier, it's 27 kJ/mol (30%) off, and orders only 16 of 21 clear pairs rightly, so it doesn't predict selectivities. Its 22 activation energies are 30 kJ/mol (51%) too low on average. No molecule tested an oxidation, fluoride's attack on Si, or any bond of Si or Ge but Si–O, and nothing tested HfO₂, ZrO₂, a low-k film or any III–V compound but AlN. For Si–Si and Si–H bonds, ωB97M-V's barriers are 4 kJ/mol (5%) off on average against five etch rates of silicon, in baths with no oxidant. In our oxidations by peroxides, ωB97M-V is on average 14 kJ/mol (about 12% of the barrier) above CCSD(T) at 100 highest saddles whose O–O is over 1.7 Å, by up to 49, but on average level with it at 292 shorter ones. So a barrier with a long O–O is probably too high, and its choice between two mechanisms with unlike O–O lengths is unreliable. The products' complex is the lowest oxidised form that was found, which may lie further steps beyond the last saddle. In our own tests, three new searches in place of the one, with an earlier and less thorough way of following them up, moved 102 barriers by 4 kJ/mol (6%) on average, 13 of them by over 10, and by at most 26. Converging and vibrating the structures again in a triple-zeta basis on every atom moved 21 smaller cases' barriers by 1.2 kJ/mol (1.4%) on average, and by at most 4. The forces leave out the grid's response. Adding it, on a finer grid, moved 34 structures' free energies by 0.3 kJ/mol on average (0.4% of a typical barrier), and by at most 3.", "separate_reactants": {"about": "The zero of every level is the cluster alone at 1 mol/L, and the etchant together with its waters at 1 mol/L, each in the continuum.", "cluster": {"centre": "Si2", "centre's_charge": 1.7, "centre's_neighbours": [{"atoms": "Si2–Si5", "group": "SiH₂(Si), which leaves", "length_ang": 2.327, "bond_order": 0.93, "charge": 0.14}, {"atoms": "Si2–F1", "group": "F", "length_ang": 1.604, "bond_order": 0.64, "charge": -0.58, "hydrogen_bonds_accepted": 0, "angle_from_the_leaving_atom": 113}, {"atoms": "Si2–F3", "group": "F", "length_ang": 1.604, "bond_order": 0.64, "charge": -0.58, "hydrogen_bonds_accepted": 0, "angle_from_the_leaving_atom": 113}, {"atoms": "Si2–F4", "group": "F", "length_ang": 1.604, "bond_order": 0.65, "charge": -0.57, "hydrogen_bonds_accepted": 0, "angle_from_the_leaving_atom": 115}], "highest_filled_eV": -10.475, "lowest_empty_eV": 0.855}, "etchant_with_its_waters": {"molecules": "C₂H₄O₃ + 3 H₂O", "highest_filled_eV": -11.032}}, "mechanism": "oxidation in several steps", "lowest_path_found": [{"point": "the reactants' complex", "molecules": "Si₃H₅F₃ + C₂H₄O₃ + 3 H₂O", "free_energy_at_25_C_kJ_per_mol": {"ωB97M-V": 23.8, "PBE0-D3(BJ)": 28.3, "r²SCAN-D4": 23.5, "LC-ωPBE-D3(BJ)": 28.0, "ωB97M-V in C-PCM": 29.2}, "energy_without_thermal_terms_by_ωB97M-V_kJ_per_mol": -31.5, "centre": "Si2", "centre's_charge": 1.67, "centre's_neighbours": [{"atoms": "Si2–Si5", "group": "SiH₂(Si), which leaves", "length_ang": 2.326, "bond_order": 0.93, "charge": 0.15}, {"atoms": "Si2–F1", "group": "F", "length_ang": 1.613, "bond_order": 0.63, "charge": -0.58, "hydrogen_bonds_accepted": 0, "angle_from_the_leaving_atom": 110}, {"atoms": "Si2–F3", "group": "F", "length_ang": 1.603, "bond_order": 0.65, "charge": -0.57, "hydrogen_bonds_accepted": 0, "angle_from_the_leaving_atom": 118}, {"atoms": "Si2–F4", "group": "F", "length_ang": 1.611, "bond_order": 0.63, "charge": -0.57, "hydrogen_bonds_accepted": 1, "angle_from_the_leaving_atom": 115}]}, {"point": "saddle 1", "what": "Between the two ends of its descents, Si2–O7 forms and H20 moves from O7 to O13.", "unstable_mode_per_cm": "215i", "that_mode_mostly_changes": ["O13–H20", "O7–H20"], "free_energy_at_25_C_kJ_per_mol": {"ωB97M-V": 31.4, "PBE0-D3(BJ)": 32.0, "r²SCAN-D4": 23.4, "LC-ωPBE-D3(BJ)": 30.4, "ωB97M-V in C-PCM": 38.2}, "energy_without_thermal_terms_by_ωB97M-V_kJ_per_mol": -20.6, "centre": "Si2", "centre's_charge": 1.65, "centre's_neighbours": [{"atoms": "Si2–Si5", "group": "SiH₂(Si), which leaves", "length_ang": 2.334, "bond_order": 0.91, "charge": 0.13}, {"atoms": "Si2–F1", "group": "F", "length_ang": 1.621, "bond_order": 0.61, "charge": -0.59, "hydrogen_bonds_accepted": 0, "angle_from_the_leaving_atom": 120}, {"atoms": "Si2–F3", "group": "F", "length_ang": 1.623, "bond_order": 0.61, "charge": -0.58, "hydrogen_bonds_accepted": 0, "angle_from_the_leaving_atom": 124}, {"atoms": "Si2–F4", "group": "F", "length_ang": 1.657, "bond_order": 0.56, "charge": -0.62, "hydrogen_bonds_accepted": 0, "angle_from_the_leaving_atom": 98}, {"atoms": "Si2–O7", "group": "OH(O)", "length_ang": 2.099, "bond_order": 0.28, "charge": -0.4, "hydrogen_bonds_accepted": 0, "angle_from_the_leaving_atom": 89}], "other_changing_bonds": [{"atoms": "O7–H20", "length_ang": 1.139, "bond_order": 0.48}, {"atoms": "O13–H20", "length_ang": 1.285, "bond_order": 0.35}]}, {"point": "intermediate 1", "what": "an adduct", "molecules": "Si₃C₂H₈O₃F₃⁻ + H₃O⁺ + 2 H₂O", "free_energy_at_25_C_kJ_per_mol": {"ωB97M-V": 25.4, "PBE0-D3(BJ)": 21.9, "r²SCAN-D4": 9.8, "LC-ωPBE-D3(BJ)": 25.6, "ωB97M-V in C-PCM": 42.3}, "energy_without_thermal_terms_by_ωB97M-V_kJ_per_mol": -37.6, "centre": "Si2", "centre's_charge": 1.67, "centre's_neighbours": [{"atoms": "Si2–Si5", "group": "SiH₂(Si), which leaves", "length_ang": 2.362, "bond_order": 0.85, "charge": 0.1}, {"atoms": "Si2–F1", "group": "F", "length_ang": 1.639, "bond_order": 0.6, "charge": -0.6, "hydrogen_bonds_accepted": 0, "angle_from_the_leaving_atom": 128}, {"atoms": "Si2–F3", "group": "F", "length_ang": 1.695, "bond_order": 0.51, "charge": -0.64, "hydrogen_bonds_accepted": 0, "angle_from_the_leaving_atom": 89}, {"atoms": "Si2–F4", "group": "F", "length_ang": 1.64, "bond_order": 0.59, "charge": -0.6, "hydrogen_bonds_accepted": 0, "angle_from_the_leaving_atom": 123}, {"atoms": "Si2–O7", "group": "O(O)", "length_ang": 1.81, "bond_order": 0.5, "charge": -0.52, "hydrogen_bonds_accepted": 1, "angle_from_the_leaving_atom": 85}]}, {"point": "saddle 2", "what": "Between the two ends of its descents, Si2–O8 forms, Si5–O7 forms, Si2–Si5 breaks and O7–O8 breaks.", "unstable_mode_per_cm": "428i", "that_mode_mostly_changes": ["O7–O8", "Si5–O7"], "free_energy_at_25_C_kJ_per_mol": {"ωB97M-V": 47.3, "PBE0-D3(BJ)": 34.7, "r²SCAN-D4": 1.0, "LC-ωPBE-D3(BJ)": 63.0, "ωB97M-V in C-PCM": 62.7}, "energy_without_thermal_terms_by_ωB97M-V_kJ_per_mol": -8.0, "centre": "Si2", "centre's_charge": 1.74, "centre's_neighbours": [{"atoms": "Si2–Si5", "group": "SiH₂(Si), which leaves", "length_ang": 2.422, "bond_order": 0.69, "charge": 0.15}, {"atoms": "Si2–F1", "group": "F", "length_ang": 1.633, "bond_order": 0.59, "charge": -0.6, "hydrogen_bonds_accepted": 0, "angle_from_the_leaving_atom": 125}, {"atoms": "Si2–F3", "group": "F", "length_ang": 1.678, "bond_order": 0.52, "charge": -0.62, "hydrogen_bonds_accepted": 0, "angle_from_the_leaving_atom": 88}, {"atoms": "Si2–F4", "group": "F", "length_ang": 1.636, "bond_order": 0.6, "charge": -0.6, "hydrogen_bonds_accepted": 0, "angle_from_the_leaving_atom": 129}, {"atoms": "Si2–O7", "group": "O(O)", "length_ang": 1.715, "bond_order": 0.62, "charge": -0.56, "hydrogen_bonds_accepted": 0, "angle_from_the_leaving_atom": 74}, {"atoms": "Si2–O8", "group": "O(C)(O)", "length_ang": 2.833, "bond_order": 0.04, "charge": -0.3, "hydrogen_bonds_accepted": 0, "angle_from_the_leaving_atom": 106}], "other_changing_bonds": [{"atoms": "Si5–O7", "length_ang": 2.566, "bond_order": 0.16}, {"atoms": "O7–O8", "length_ang": 1.626, "bond_order": 0.73}]}, {"point": "the products' complex", "molecules": "Si₃H₆O₂F₃⁻ + C₂H₄O₂ + H₃O⁺ + H₂O", "free_energy_at_25_C_kJ_per_mol": {"ωB97M-V": -519.9, "PBE0-D3(BJ)": -496.6, "r²SCAN-D4": -510.8, "LC-ωPBE-D3(BJ)": -515.8, "ωB97M-V in C-PCM": -506.6}, "energy_without_thermal_terms_by_ωB97M-V_kJ_per_mol": -590.2, "centre": "Si2", "centre's_charge": 2.0, "centre's_neighbours": [{"atoms": "Si2–Si5", "group": "SiH₂(O)(Si), which leaves", "length_ang": 3.077, "bond_order": 0, "charge": 0.86}, {"atoms": "Si2–F1", "group": "F", "length_ang": 1.728, "bond_order": 0.46, "charge": -0.61, "hydrogen_bonds_accepted": 1}, {"atoms": "Si2–F3", "group": "F", "length_ang": 1.699, "bond_order": 0.51, "charge": -0.64, "hydrogen_bonds_accepted": 0}, {"atoms": "Si2–F4", "group": "F", "length_ang": 1.633, "bond_order": 0.61, "charge": -0.59, "hydrogen_bonds_accepted": 0}, {"atoms": "Si2–O7", "group": "O(Si)", "length_ang": 1.647, "bond_order": 0.69, "charge": -1.02, "hydrogen_bonds_accepted": 0}, {"atoms": "Si2–O12", "group": "OH", "length_ang": 1.684, "bond_order": 0.66, "charge": -0.86, "hydrogen_bonds_accepted": 1}]}], "barrier": {"at_25_C_kJ_per_mol": {"ωB97M-V": 47.3, "PBE0-D3(BJ)": 34.7, "r²SCAN-D4": 23.5, "LC-ωPBE-D3(BJ)": 63.0, "ωB97M-V in C-PCM": 62.7}, "range_over_the_methods_kJ_per_mol": 39.5, "that_range_as_percent_of_ωB97M-V's_barrier": 84, "by_ωB97M-V_it_runs": "from the separate reactants to saddle 2", "its_parts_by_ωB97M-V_kJ_per_mol": {"energy_in_a_vacuum": 83.4, "the_continuum": -91.5, "zero_point_energy": 0.9, "thermal_enthalpy": -1.0, "minus_T_times_entropy": 55.4}, "the_same_rise_by_the_structures'_B3LYP-D4_kJ_per_mol": 31.6}, "rates": [{"celsius": 25, "barrier_by_ωB97M-V_kJ_per_mol": 47.3, "log10_of_the_rate_per_second_with_1_mol_per_L_of_etchant": {"ωB97M-V": 4.5, "PBE0-D3(BJ)": 6.7, "r²SCAN-D4": 8.7, "LC-ωPBE-D3(BJ)": 1.8, "ωB97M-V in C-PCM": 1.8}, "log10_of_the_dilute_rate_constant_from_the_separate_reactants_by_ωB97M-V_L_per_mol_s": 4.5}, {"celsius": 80, "barrier_by_ωB97M-V_kJ_per_mol": 58.1, "log10_of_the_rate_per_second_with_1_mol_per_L_of_etchant": {"ωB97M-V": 4.3, "PBE0-D3(BJ)": 6.1, "r²SCAN-D4": 7.8, "LC-ωPBE-D3(BJ)": 1.9, "ωB97M-V in C-PCM": 2.0}}], "net_reaction": {"about": "That bond's reaction with the neutral reagent, between separate molecules in the continuum with no explicit water, each at 1 mol/L but for water, which is pure. The path's own products may differ from these, as by taking up water. Against eight measured equilibria, ωB97M-V's net reactions are 28 kJ/mol (109%) too favourable for the four in which HF replaces a borate's OH, and 6 (47%) off on average for the rest.", "smiles": "CC(=O)OO + F[Si](F)(F)[SiH2][SiH3] >> CC(=O)O + F[Si](F)(F)O[SiH2][SiH3]", "free_energy_at_25_C_kJ_per_mol": {"ωB97M-V": -528.0, "PBE0-D3(BJ)": -502.7, "r²SCAN-D4": -510.8, "LC-ωPBE-D3(BJ)": -519.2, "CCSD(T)": -539.1, "ωB97M-V in C-PCM": -528.8}, "energy_without_thermal_terms_by_ωB97M-V_kJ_per_mol": -533.5}, "starts_in_the_search": 7884, "series": ["SiF₃ bound to a larger piece of Si or SiGe, in which what changes is the group that leaves", "SiF₃–SiH₂SiH₃ with each etchant"], "structures_ang": {"the separate cluster": ["F 1.133 -1.491 1.855", "Si 0.389 -1.768 0.461", "F -1.086 -2.248 0.869", "F 1.097 -3.078 -0.134", "Si 0.393 0.081 -0.953", "Si -0.690 1.845 0.158", "H -0.310 -0.342 -2.189", "H 1.820 0.372 -1.241", "H 0.030 2.136 1.423", "H -2.086 1.442 0.460", "H -0.690 3.050 -0.709"], "the reactants' complex": ["F -3.294 0.136 2.657", "Si -2.055 -0.080 1.648", "F -0.841 -0.416 2.640", "F -1.804 1.415 1.103", "Si -2.613 -1.654 0.029", "Si -3.050 -0.518 -1.979", "O 0.133 -0.261 -0.007", "O 1.007 -1.353 0.264", "C 2.035 -1.019 1.081", "C 2.848 -2.230 1.417", "O 2.236 0.108 1.482", "O 0.982 2.588 1.127", "O 1.049 0.625 -2.238", "O 1.623 3.151 -1.475", "H -3.854 -2.314 0.514", "H -1.530 -2.657 -0.066", "H -3.521 -1.486 -3.003", "H -4.117 0.486 -1.731", "H -1.835 0.171 -2.473", "H 0.467 0.081 -0.915", "H 3.914 -1.971 1.348", "H 2.626 -2.504 2.461", "H 2.612 -3.079 0.763", "H 0.018 2.472 1.129", "H 1.332 1.675 1.216", "H 1.284 1.573 -2.048", "H 0.352 0.658 -2.912", "H 2.564 3.382 -1.519", "H 1.431 3.020 -0.510"], "saddle 1": ["F 0.484 -0.988 2.127", "Si -0.787 -1.530 1.278", "F -2.153 -0.720 1.612", "F -1.112 -2.802 2.289", "Si -0.429 -2.762 -0.672", "Si 1.820 -3.437 -0.713", "O -0.475 0.229 0.177", "O 0.748 0.168 -0.552", "C 1.634 1.118 -0.155", "C 2.930 0.948 -0.883", "O 1.382 1.954 0.684", "O -0.966 2.728 2.048", "O -2.090 1.167 -1.364", "O -2.809 3.217 0.098", "H -0.777 -1.974 -1.879", "H -1.301 -3.966 -0.613", "H 2.077 -4.332 -1.872", "H 2.718 -2.260 -0.807", "H 2.132 -4.177 0.538", "H -1.242 0.625 -0.566", "H 3.342 1.940 -1.113", "H 3.627 0.428 -0.206", "H 2.812 0.352 -1.796", "H -1.312 2.014 2.605", "H -0.208 2.326 1.570", "H -2.438 1.978 -0.872", "H -2.847 0.572 -1.497", "H -2.611 4.080 -0.297", "H -2.149 3.104 0.831"], "intermediate 1": ["F -0.830 -1.460 2.560", "Si -1.627 -0.873 1.253", "F -3.097 -0.842 2.095", "F -2.134 -2.126 0.326", "Si -1.954 1.389 0.658", "Si -3.405 1.430 -1.187", "O -0.080 -0.744 0.322", "O 0.653 -2.000 0.242", "C 1.881 -1.926 0.775", "C 2.576 -3.253 0.696", "O 2.357 -0.917 1.263", "O 2.125 1.777 0.918", "O 0.410 0.155 -2.199", "O 1.774 2.145 -1.535", "H -0.719 2.132 0.296", "H -2.595 2.100 1.797", "H -3.800 2.817 -1.554", "H -2.731 0.815 -2.363", "H -4.640 0.652 -0.900", "H 0.129 -0.206 -1.322", "H 3.558 -3.104 0.223", "H 2.741 -3.609 1.725", "H 1.993 -3.994 0.137", "H 2.092 0.799 1.063", "H 1.372 2.138 1.414", "H 1.170 1.343 -1.863", "H -0.410 0.368 -2.673", "H 1.913 2.022 -0.493", "H 1.277 2.972 -1.674"], "saddle 2": ["F -1.379 -0.875 -1.953", "Si -2.415 0.201 -1.292", "F -2.892 0.832 -2.772", "F -3.828 -0.594 -1.074", "Si -1.829 2.455 -0.626", "Si -0.566 3.301 -2.421", "O -1.863 0.073 0.326", "O -1.907 -1.416 0.979", "C -0.715 -1.849 1.300", "C -0.744 -3.195 1.975", "O 0.332 -1.235 1.090", "O 3.649 0.065 0.345", "O 2.881 -1.898 1.710", "O 1.375 0.775 -0.414", "H -1.122 2.691 0.655", "H -3.122 3.196 -0.566", "H -1.462 3.685 -3.544", "H 0.385 2.273 -2.921", "H 0.224 4.499 -2.024", "H 1.904 -1.775 1.590", "H -1.756 -3.614 2.026", "H -0.078 -3.873 1.421", "H -0.339 -3.073 2.992", "H 4.048 0.764 0.894", "H 3.412 -0.749 0.969", "H 0.805 0.113 0.049", "H 3.043 -1.819 2.664", "H 1.243 0.624 -1.363", "H 2.716 0.419 -0.015"], "the products' complex": ["F 1.422 -0.992 2.028", "Si 1.060 -2.209 0.855", "F 0.822 -3.434 -0.298", "F 1.535 -3.330 1.942", "Si -1.786 -1.723 -0.210", "Si -1.134 -0.874 -2.305", "O -0.520 -1.743 0.848", "O -0.339 1.751 0.709", "C -0.880 1.589 1.805", "C -2.117 2.322 2.219", "O -0.434 0.738 2.706", "O 2.162 -1.433 -0.155", "O 1.996 1.136 -0.194", "O 1.972 2.042 -2.598", "H -2.357 -3.087 -0.368", "H -2.832 -0.856 0.389", "H -2.283 -0.931 -3.249", "H -0.689 0.541 -2.197", "H -0.015 -1.668 -2.878", "H 1.998 1.476 -1.161", "H -2.295 3.178 1.558", "H -2.040 2.644 3.267", "H -2.967 1.623 2.147", "H 1.203 1.691 -3.077", "H 2.111 0.122 -0.206", "H 1.080 1.334 0.205", "H 2.278 -1.844 -1.026", "H 0.310 0.169 2.368", "H 2.742 1.769 -3.124"]}, "run_times": ["search by a learned potential (OrbMol-v2) plus a model of solvation (29 atoms): 819 s on 32 vCPUs (AMD EPYC).", "convergence of saddles, with the descents to their ends, by B3LYP-D4 in C-PCM water, in PySCF, 2 runs (29 atoms): 1,051 to 1,149 s each on 16 vCPUs (AMD EPYC, Intel Xeon).", "relaxation of the lowest candidates by B3LYP-D4 in C-PCM water, in PySCF, 4 runs (29 atoms): 514 to 611 s each on 16 vCPUs (AMD EPYC).", "vibrations by B3LYP-D4 in C-PCM water, in PySCF, 5 runs (29 atoms): 731 to 1,268 s each on 32 vCPUs (AMD EPYC, Intel Xeon).", "def2-TZVPD single points in PySCF, in four functionals in SMD water, and in ωB97M-V also in C-PCM and a vacuum, 6 runs (29 atoms): 661 to 1,614 s each on 8 vCPUs (AMD EPYC, Intel Xeon).", "search by a learned potential (OrbMol-v2) plus a model of solvation, 3 runs (11 to 18 atoms): 16 to 634 s each on 16 vCPUs (AMD EPYC).", "relaxation of the lowest candidates by B3LYP-D4 in C-PCM water, in PySCF, 5 runs (8 to 18 atoms): 30 to 388 s each on 4 vCPUs (AMD EPYC, Intel Xeon).", "vibrations by B3LYP-D4 in C-PCM water, in PySCF, 3 runs (8 to 11 atoms): 50 to 250 s each on 4 vCPUs (AMD EPYC, Intel Xeon).", "vibrations by B3LYP-D4 in C-PCM water, in PySCF, 2 runs (12 to 18 atoms): 76 to 214 s each on 16 vCPUs (AMD EPYC, Intel Xeon).", "search by a learned potential (OrbMol-v2) plus a model of solvation, 2 runs (8 to 9 atoms): 22 to 279 s each on 4 vCPUs (AMD EPYC).", "def2-TZVPD single points in PySCF, in four functionals in SMD water, and in ωB97M-V also in C-PCM and a vacuum, 5 runs (8 to 18 atoms): 44 to 325 s each on 4 vCPUs (AMD EPYC)."]}